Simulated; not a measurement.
{"material": "amorphous SiO₂/largely crystalline HfO₂ with an oxide layer of 75% Y and 25% Ti", "family": "dipole layers between amorphous silica and largely crystalline hafnia", "design": {"dopant": "Ti", "codopant": "Y", "share": 75}, "added_cations_1e14_per_cm2": {"Ti": 1.81, "Y": 5.44}, "method": "Learned potentials made this structure. NEP89 quenched the two films, and PET-MAD relaxed them, and then, with every mass set to 25 u, melted the middle of the stack at 5000 K, held it at 3200 K for 4.5 ps, cooled it to 1400 K in 9 ps and then to 100 K, and relaxed it. r²SCAN at 500 eV (PAW, Γ point, dipole correction) then relaxed it for up to 12 steps, towards 0.12 eV/Å. Atoms tagged 0 stayed where the potentials put them, and those tagged 2 moved as one body. The undoped stacks' and crystalline oxides' values were calculated beforehand in the DFT code, with the same PAW files. A threshold shift is the vacuum step of a blank, which is the same stack with a layer of HfO₂, less this stack's.", "check_against_measurements": "This method missed its check: for six elements, differences between mean shifts were 0.32 V off, where 0.25 was allowed and predicting no change gives 0.44. That supports a large change's direction, and not its size. The other quantities are unchecked. Measured with Ti alone, in other stacks: about +0.25 V for 1 nm of its oxide (Maeng et al., Applied Physics Letters 96, 082905, 2010). Measured with Y alone, in other stacks: −0.14 V for 0.1 nm of its oxide, and −0.22 V for 0.7 nm (Zheng et al., IEEE Transactions on Electron Devices, 2022).", "limits": "There is no silicon channel, gate metal or fixed charge, and the layer was put at the interface by hand. The potentials have no explicit long-range electrostatics. PET-MAD's energies favour large dipoles more than r²SCAN's do, so it probably exaggerates differences between layers. The slab's free faces can set its gap. The melt's height is fixed by an assumed volume for each oxide, which the added thickness mostly repeats.", "note": "This is one small glass. Its step scatters from glass to glass by 0.6 to 1.2 V, depending on the layer, so only the mean of many is a prediction. A state's shares are as the DFT code divides it among the atoms, and another division would give other shares.", "zero_of_the_shifts": "The blank only adds HfO₂ to HfO₂, which should shift nothing, yet its vacuum step lies 0.26 ± 0.05 V from that of the stack with no layer, for an unknown cause. So the zero of these shifts is unsure by about that much, and those from the blank were mostly more negative than the measured ones. This layer's mean shift is negative from the blank and positive from the stack with no layer, so the calculation doesn't show which way it moves a threshold.", "threshold_shift_of_all_cells_V": {"mean": -0.217, "standard_error": 0.07, "cells": 128, "mean_from_the_stack_with_no_layer": 0.047}, "r2SCAN": {"vacuum_step_hafnia_less_silica_eV": -1.197, "slab_gap_eV": 3.312, "highest_filled_state_shares": {"Si": 0.0, "O": 0.95, "Hf": 0.01, "Y": 0.03, "Ti": 0.01}, "lowest_empty_state_shares": {"Si": 0.0, "O": 0.19, "Hf": 0.04, "Y": 0.0, "Ti": 0.77}, "threshold_shift_V": -0.895, "largest_force_left_eV_per_angstrom": 0.118, "dopants": {"Ti": {"effective_coordination_number": 4.26, "oxygen_bond_angstrom": 1.861, "share_of_its_oxygens_on_Si": 0.11, "share_of_its_oxygens_on_Hf": 0.56}, "Y": {"effective_coordination_number": 4.98, "oxygen_bond_angstrom": 2.251, "share_of_its_oxygens_on_Si": 0.1, "share_of_its_oxygens_on_Hf": 0.6}}, "Si_O_Si_bridges": 46, "oxygens_on_one_Si": 4, "O_O_bonds": 0}, "structure_from_the_learned_potentials": {"cell_angstrom": [10.5, 10.5, 29.0], "elements": "Si O Si Si Si O O O O Si O O Si O O O O O Si O O Si O O Si Si O Si O Si O O O O Si O O Si O Si O O O Si Si O Si Si Si O Si O O O Si O O O O O O O O Si O O O O O Si O O O Hf Hf Hf Hf Hf Hf O Hf O Hf O O O O O Hf Hf O O O O Hf O O O Hf O O O O O Hf O O O O Hf Hf Hf Hf O O O O O O O O Hf O Hf O O O Hf O O O O Hf O O O O Hf O Hf O O Hf O O O O O O O O Y O Ti O Y O Y Y O Y O Ti Y O", "tags": "111101100011101111100011001001100010010001111001001111000110010000110111121221211111212122211222211112121211212212112211112112211122112222221222111111111111111111111", "positions_angstrom": [[7.861, 9.09, 11.828], [7.955, 0.188, 11.91], [5.309, 7.859, 13.201], [2.257, 7.186, 9.379], [8.864, 7.868, 6.292], [10.018, 2.011, 11.722], [1.592, 5.853, 10.044], [5.533, 2.681, 6.63], [7.373, 4.471, 5.99], [2.384, 2.802, 8.845], [2.164, 10.409, 11.971], [9.334, 4.063, 10.209], [4.714, 5.166, 11.797], [10.433, 10.126, 8.52], [4.17, 9.854, 10.179], [8.672, 1.273, 9.662], [9.705, 7.21, 10.165], [3.321, 1.783, 9.633], [8.272, 7.409, 9.378], [9.747, 3.645, 5.341], [7.304, 3.575, 8.434], [9.928, 2.061, 5.721], [5.516, 6.329, 12.621], [9.43, 7.742, 15.41], [4.35, 5.27, 8.75], [6.373, 3.944, 7.14], [2.328, 8.18, 10.629], [0.784, 9.171, 7.508], [3.167, 4.187, 8.63], [1.638, 5.594, 11.651], [0.898, 4.185, 11.933], [6.188, 0.344, 5.611], [8.029, 0.079, 7.456], [1.421, 7.861, 8.194], [0.085, 3.298, 10.875], [2.064, 2.247, 7.382], [4.922, 0.519, 7.964], [5.97, 2.338, 12.076], [10.311, 8.581, 6.371], [8.949, 4.845, 6.122], [3.718, 6.763, 8.829], [0.744, 6.732, 12.397], [6.745, 8.573, 12.885], [8.466, 4.583, 8.971], [4.576, 0.788, 9.581], [1.906, 10.106, 6.825], [2.13, 1.106, 6.249], [8.522, 1.529, 11.242], [5.07, 1.144, 6.463], [5.334, 5.141, 7.481], [3.172, 9.339, 11.353], [4.078, 8.653, 12.526], [5.532, 1.433, 10.761], [7.647, 5.915, 9.405], [7.746, 10.481, 5.85], [3.649, 1.097, 5.665], [9.071, 6.394, 5.617], [5.045, 5.122, 10.215], [5.042, 3.668, 12.297], [9.815, 1.931, 7.35], [0.899, 1.515, 5.25], [6.074, 1.736, 13.583], [9.45, 4.824, 7.679], [9.256, 0.728, 8.289], [8.181, 7.773, 7.777], [7.981, 8.925, 5.411], [3.16, 5.51, 12.158], [7.505, 2.715, 11.653], [8.751, 1.072, 5.133], [9.738, 7.091, 11.83], [7.509, 8.524, 10.314], [1.02, 2.86, 9.662], [1.827, 8.988, 19.726], [7.067, 9.132, 23.437], [5.412, 7.501, 18.69], [8.817, 6.548, 22.338], [5.314, 1.296, 22.336], [3.54, 4.822, 19.716], [5.314, 6.546, 22.34], [7.116, 6.31, 18.293], [7.086, 4.824, 19.687], [5.288, 3.75, 19.908], [8.726, 2.244, 18.335], [3.664, 6.278, 18.28], [1.813, 10.427, 23.807], [8.832, 3.755, 19.852], [0.07, 5.14, 21.859], [1.825, 6.248, 20.199], [0.066, 9.135, 23.438], [1.814, 6.546, 22.343], [0.062, 10.389, 21.854], [0.041, 3.288, 18.053], [3.507, 3.464, 18.06], [3.563, 10.384, 21.852], [0.066, 3.883, 23.44], [7.066, 2.41, 22.048], [1.813, 2.733, 23.864], [5.344, 6.247, 20.238], [6.82, 2.628, 15.274], [1.727, 0.958, 20.137], [8.916, 6.31, 20.114], [8.817, 7.984, 23.865], [8.724, 8.957, 20.163], [5.314, 10.425, 23.809], [7.024, 10.198, 19.766], [0.066, 7.665, 22.048], [1.82, 1.928, 16.459], [7.024, 3.475, 18.116], [8.813, 10.426, 23.813], [3.587, 10.116, 19.739], [8.816, 1.297, 22.338], [3.566, 9.133, 23.436], [10.499, 10.075, 19.715], [1.815, 7.986, 23.867], [5.305, 1.017, 20.197], [8.566, 2.196, 16.23], [7.067, 10.383, 21.852], [3.564, 7.659, 22.051], [5.312, 8.966, 20.074], [9.342, 8.612, 12.293], [2.047, 2.204, 13.861], [5.295, 2.267, 18.44], [0.065, 2.417, 22.045], [1.825, 2.191, 18.426], [1.802, 3.71, 19.916], [7.066, 7.659, 22.049], [8.812, 5.175, 23.81], [1.918, 7.424, 18.462], [8.83, 1.007, 20.122], [7.113, 8.726, 18.27], [5.315, 2.733, 23.862], [3.562, 5.132, 21.856], [0.111, 4.809, 19.647], [6.572, 4.46, 14.905], [7.063, 5.133, 21.854], [3.564, 2.41, 22.049], [5.313, 5.174, 23.812], [3.564, 3.881, 23.44], [8.817, 2.734, 23.866], [1.812, 1.298, 22.334], [1.773, 4.518, 15.43], [5.316, 7.984, 23.863], [7.066, 3.881, 23.438], [1.815, 5.176, 23.819], [6.987, 0.969, 18.243], [10.273, 0.716, 14.447], [0.458, 5.992, 18.024], [5.227, 2.189, 16.334], [9.478, 4.797, 15.111], [1.768, 7.956, 16.462], [1.997, 9.955, 14.792], [0.089, 2.881, 15.391], [8.656, 6.109, 12.453], [8.629, 7.686, 18.828], [5.08, 7.883, 14.796], [7.949, 6.114, 14.462], [10.215, 8.492, 18.229], [3.302, 3.114, 15.49], [0.002, 9.556, 16.009], [10.418, 0.643, 18.018], [3.574, 9.045, 15.846], [3.854, 8.76, 18.009], [1.368, 0.626, 13.527], [0.494, 6.16, 15.779], [3.597, 0.921, 18.269]]}, "structure_after_r2SCAN": {"cell_angstrom": [10.5, 10.5, 29.0], "elements": "Si O Si Si Si O O O O Si O O Si O O O O O Si O O Si O O Si Si O Si O Si O O O O Si O O Si O Si O O O Si Si O Si Si Si O Si O O O Si O O O O O O O O Si O O O O O Si O O O Hf Hf Hf Hf Hf Hf O Hf O Hf O O O O O Hf Hf O O O O Hf O O O Hf O O O O O Hf O O O O Hf Hf Hf Hf O O O O O O O O Hf O Hf O O O Hf O O O O Hf O O O O Hf O Hf O O Hf O O O O O O O O Y O Ti O Y O Y Y O Y O Ti Y O", "tags": "111101100011101111100011001001100010010001111001001111000110010000110111121221211111212122211222211112121211212212112211112112211122112222221222111111111111111111111", "positions_angstrom": [[7.833, 9.052, 11.83], [7.95, 0.147, 11.875], [5.264, 7.866, 13.19], [2.238, 7.126, 9.347], [8.864, 7.868, 6.292], [9.989, 1.987, 11.707], [1.526, 5.798, 9.98], [5.533, 2.681, 6.63], [7.373, 4.471, 5.99], [2.384, 2.802, 8.845], [2.085, 10.344, 11.596], [9.328, 4.042, 10.2], [4.692, 5.147, 11.774], [10.433, 10.126, 8.52], [4.187, 9.786, 10.071], [8.66, 1.276, 9.651], [9.71, 7.214, 10.138], [3.303, 1.763, 9.632], [8.265, 7.4, 9.368], [9.747, 3.645, 5.341], [7.304, 3.575, 8.434], [9.928, 2.061, 5.721], [5.48, 6.295, 12.645], [9.154, 7.215, 15.079], [4.35, 5.27, 8.75], [6.373, 3.944, 7.14], [2.37, 8.01, 10.662], [0.784, 9.171, 7.508], [3.167, 4.187, 8.63], [1.609, 5.558, 11.583], [0.889, 4.152, 11.915], [6.188, 0.344, 5.611], [8.029, 0.079, 7.456], [1.421, 7.861, 8.194], [0.07, 3.264, 10.861], [2.064, 2.247, 7.382], [4.922, 0.519, 7.964], [5.922, 2.29, 11.974], [10.311, 8.581, 6.371], [8.949, 4.845, 6.122], [3.718, 6.763, 8.829], [0.674, 6.633, 12.402], [6.706, 8.551, 12.872], [8.467, 4.578, 8.967], [4.549, 0.759, 9.54], [1.906, 10.106, 6.825], [2.13, 1.106, 6.249], [8.494, 1.503, 11.232], [5.07, 1.144, 6.463], [5.334, 5.141, 7.481], [3.186, 9.268, 11.229], [4.094, 8.687, 12.444], [5.562, 1.422, 10.63], [7.647, 5.908, 9.392], [7.746, 10.481, 5.85], [3.649, 1.097, 5.665], [9.071, 6.394, 5.617], [5.063, 5.143, 10.204], [5.002, 3.626, 12.214], [9.815, 1.931, 7.35], [0.899, 1.515, 5.25], [5.909, 1.545, 13.391], [9.45, 4.824, 7.679], [9.256, 0.728, 8.289], [8.181, 7.773, 7.777], [7.981, 8.925, 5.411], [3.129, 5.485, 12.098], [7.478, 2.689, 11.655], [8.751, 1.072, 5.133], [9.671, 7.027, 11.793], [7.496, 8.495, 10.314], [1.013, 2.851, 9.65], [1.62, 8.211, 19.21], [6.88, 8.339, 22.858], [5.222, 6.732, 18.073], [8.63, 5.755, 21.76], [5.128, 0.503, 21.757], [3.349, 4.075, 19.153], [5.128, 5.752, 21.761], [6.936, 5.545, 17.674], [6.884, 4.092, 19.088], [5.132, 2.986, 19.364], [8.572, 1.499, 17.825], [3.47, 5.489, 17.69], [1.627, 9.634, 23.228], [8.618, 3.018, 19.245], [-0.117, 4.346, 21.28], [1.635, 5.49, 19.61], [-0.121, 8.341, 22.859], [1.628, 5.753, 21.764], [-0.124, 9.595, 21.275], [-0.124, 2.611, 17.5], [3.337, 2.677, 17.591], [3.377, 9.59, 21.273], [-0.121, 3.089, 22.861], [6.88, 1.616, 21.469], [1.626, 1.94, 23.285], [5.169, 5.485, 19.632], [6.641, 2.274, 15.178], [1.585, 0.186, 19.578], [8.722, 5.552, 19.524], [8.63, 7.19, 23.286], [8.531, 8.177, 19.607], [5.128, 9.631, 23.23], [6.848, 9.397, 19.193], [-0.12, 6.872, 21.469], [1.724, 1.291, 15.95], [6.781, 2.732, 17.459], [8.627, 9.632, 23.234], [3.397, 9.306, 19.2], [8.63, 0.504, 21.759], [3.379, 8.339, 22.858], [10.315, 9.312, 19.168], [1.629, 7.193, 23.288], [5.077, 0.215, 19.62], [8.453, 1.605, 15.78], [6.881, 9.589, 21.274], [3.378, 6.865, 21.472], [5.156, 8.176, 19.492], [9.308, 8.539, 12.305], [1.917, 1.883, 13.497], [5.087, 1.484, 17.937], [-0.122, 1.623, 21.466], [1.602, 1.456, 17.905], [1.592, 2.979, 19.356], [6.88, 6.866, 21.47], [8.626, 4.381, 23.231], [1.755, 6.714, 17.866], [8.661, 0.227, 19.567], [6.947, 7.97, 17.684], [5.129, 1.939, 23.283], [3.375, 4.338, 21.278], [-0.073, 4.132, 19.028], [6.272, 4.097, 14.816], [6.876, 4.34, 21.275], [3.378, 1.616, 21.47], [5.127, 4.381, 23.233], [3.378, 3.088, 22.861], [8.63, 1.94, 23.287], [1.626, 0.505, 21.755], [1.609, 4.045, 15.176], [5.129, 7.19, 23.284], [6.879, 3.087, 22.859], [1.629, 4.382, 23.24], [6.83, 0.235, 17.715], [10.111, 0.342, 14.056], [0.216, 5.37, 17.428], [4.972, 1.453, 15.881], [9.285, 4.316, 14.682], [1.538, 7.542, 15.986], [1.772, 9.457, 14.294], [-0.063, 2.438, 15.024], [8.57, 6.017, 12.296], [8.476, 6.944, 18.217], [4.943, 7.884, 14.758], [7.712, 5.683, 14.246], [10.012, 7.862, 17.689], [3.179, 2.676, 15.103], [-0.223, 9.065, 15.491], [10.29, -0.007, 17.5], [3.336, 9.066, 15.68], [3.607, 7.958, 17.564], [1.221, 0.297, 13.193], [0.368, 5.741, 15.092], [3.398, 0.043, 17.618]]}, "run_times": ["melt and quench of 2 cells with the learned potential PET-MAD, 64 runs (165 atoms): 2,120 to 9,281 s each on 4 vCPUs (AMD EPYC, Intel Xeon).", "r²SCAN relaxation, 128 runs (165 atoms): 113 to 1,138 s each on 16 vCPUs (AMD EPYC, Intel Xeon).", "HSE06 single point, 4 runs (165 atoms): 720 to 931 s each on 16 vCPUs (Intel Xeon)."]}